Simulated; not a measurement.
{"formula": "BaZnTiSe4", "space_group": "P4/nbm", "property": "spin–orbit splittings at the band edges", "method": {"name": "r²SCAN with spin–orbit coupling", "program": "dft", "known_error": "In our tests on 11 semiconductors with no atom heavier than tellurium, r²SCAN's split-off energies were typically 5% under the measured ones (in Carrier and Wei, arXiv:cond-mat/0403409), while its gaps are usually too narrow, and its spin splittings have had only one test against measurement (Sakano et al., arXiv:1205.3005)."}, "notes": ["The bands, and so the gap, were made self-consistent with spin–orbit coupling, with no atom moved.", "The crystal has an inversion, which with time reversal keeps every level twofold, so no band's spins are split.", "The remaining notes are on the crystal's structure and ground state.", "The gap in r²SCAN+rVV10 is typically 20 to 30% too narrow, by our tests."], "values": {"r²SCAN_gap_without_the_coupling_eV": 1.98, "r²SCAN_gap_with_the_coupling_eV": 1.97, "valence_top_at": "A", "conduction_bottom_at": "Γ", "valence_spin_splitting_meV": 0, "valence_spin_splitting_coefficient_α_eV_Å": 0, "conduction_spin_splitting_meV": 0, "conduction_spin_splitting_coefficient_α_eV_Å": 0}, "structure": {"origin_choice": 2, "cell": {"a": 8.209, "c": 6.042}, "sites": [["Ba", "2a", 0.25, 0.25, 0], ["Zn", "2d", 0.75, 0.25, 0.5], ["Ti", "2c", 0.75, 0.25, 0], ["Se", "8m", 0.0866, 0.9134, 0.2422]], "relaxed_in": "r²SCAN+rVV10", "starting_structure": "a calculated one, made by putting other elements into a structure from the Materials Project or the Crystallography Open Database and relaxing it with the learned potential PET-OMat"}, "ground_state": {"method": "r²SCAN+rVV10", "program": "dft", "energy_above_hull_meV_per_atom": 47, "magnetic_order": "none"}, "notes_on_the_results": {"notes": ["Without the coupling, neither edge is a threefold level that lies clear of the other bands, so no split-off energy is given."]}, "run_times": {"this_property": ["r²SCAN single point, 2 runs (14 atoms): 11 s (24 k-points) and 19 s (96 k-points) on 4 vCPUs (AMD EPYC).", "r²SCAN single point with band energies (14 atoms, 24 k-points, bands at 59 k-points): 21 s on 16 vCPUs (AMD EPYC).", "r²SCAN single point with band energies (14 atoms, 24 k-points, bands at 28 k-points): 27 s on 4 vCPUs (AMD EPYC).", "r²SCAN+SOC single point with band energies (14 atoms, 24 k-points, with a search for the band edges over many further k-points): 26 s on 16 vCPUs (AMD EPYC).", "Together these used 16 vCPU-minutes."]}}